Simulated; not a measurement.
{"fragment": "SiCl", "formula": "SiCl", "covered_by": "Si*, 18 in the cell, or 14.5 a nm²", "face": "tetragonal WSi₂(112)", "about": "Part of a network of reactions for the thermal atomic layer deposition of WSi2 on itself. The slab was cut from the crystal at rev-vdW-DF2's lattice (a = 3.226, c = 7.858 Å), and is 8.4 Å thick, with its lowest 57% of atoms held and Si outermost. In rev-vdW-DF2 it had the lowest surface energy of 19 endings of 9 low-index faces that aren't polar, each in its smallest cell, at chemical potentials midway between those of the film's equilibria with its two neighbouring solids. In rev-vdW-DF2's tests of this slab with Cl, CO and an adatom, a finer k-mesh than the energies' moved an energy of adsorption by up to 0.005 eV (0.3%), a wider cell (where the site was the same) by 0.04 eV (2.4%), and more held layers by 0.09 eV (5.5%), where the percentages are of those energies' mean size. Its outer atoms shift off their symmetric places, in patterns that lie within 0.02 eV a cell of one another. The film is taken to be this form of the crystal, though it may grow in another, or be amorphous.", "method": "Plane-wave PAW DFT in our DFT code. rev-vdW-DF2 made the structures and vibrations, from starts that learned potentials proposed, and r²SCAN+rVV10, optB88-vdW and RPBE are single points on those structures. optB88-vdW is close kin to rev-vdW-DF2, so their agreement shows little. RPBE has no dispersion, so it binds large fragments too weakly, to the slab and to each other. A star marks what is adsorbed. Energies are electronic, with no zero-point energy unless they say so. PET-MAD ran with D3 dispersion. The slab is W24Si60, with its lowest 48 atoms held, in a cell of 1.24 nm² by 27.5 Å, with a dipole correction. Its k-mesh is 2×2 shifted for structures and 3×3 for energies, which are extrapolated from a Gaussian smearing of 0.2 eV. Each energy had a search for lower electronic states. rev-vdW-DF2's also tested for a magnet, and the other methods have spin only where it found one. In a bond or a structure the slab's atoms are marked (s) and the layer's (l), and z is from the slab's highest atom under the layer alone. Atoms count as bonded within 1.22 times the sum of their covalent radii plus 0.1 Å, and hollows of different stacking aren't told apart. Wavenumbers are with the slab held still, so by the reduced mass the stretch of a bond to one of its atoms is too low, by up to about half where that atom is much the lighter. The layer is held still too, so the stretch of a heavy atom's bond to one of its light atoms can be several times too low. The layer serves as the surface. Its atoms stay near their places in the lowest arrangement found in which all touch the slab, and none of the slab's moves by over about 1.8 Å. Each energy is taken against that layer alone. Whatever the equation names is added to the whole layer. Whether such a layer would form, or last at a process's temperature, isn't tested here.", "the_layer_alone_in_rev-vdW-DF2": {"copies_by_their_bonds": {"Si to 1 Si": 7, "Si to 2 Si and 1 W": 6, "Si to 2 Si": 2, "Si to 1 Si and 1 W": 1, "Si to 3 Si and 1 W": 1, "Si to 3 Si": 1}, "contacts_of_bonding_length_between_copies": {"Si–Si": 27}, "it_rebuilds_the_face": "It moves atoms of the slab by up to about 1.4 Å."}, "known_errors": ["Against 9 binding energies of H, O and small molecules on Ru, Rh and Ir, derived from measurements, the mean absolute error was 0.33 eV (29% of the mean size) in rev-vdW-DF2, 0.49 (43%) in r²SCAN+rVV10, 0.33 (29%) in optB88-vdW and 0.29 (25%) in RPBE. In rev-vdW-DF2, all of them were too strong. RPBE's error is mostly that of NH₃ and two alkanes, which it binds too weakly or not at all. In rev-vdW-DF2, 7 differences between them of over 0.2 eV (0.61 on average) were 25% off, and 100% had the right sign. So rev-vdW-DF2 missed our pass mark (0.2 eV and 25%, with differences under 50% off and 85% right in sign). Trends between faces are barely tested. No measured case had a halogen, a precursor or a large ligand, or was on Mo or a compound.", "That check is of clean faces. Among spectators only two values were checked, water's binding among O on Ru and CO's barrier to burning among O on Rh (with 0.44 of a layer, against the measured 0.5), and the mean absolute error was 0.18 eV (20% of the mean size) in rev-vdW-DF2, 0.33 (37%) in r²SCAN+rVV10, 0.18 (21%) in optB88-vdW and 0.27 (30%) in RPBE. These are too few for a pass.", "A lower arrangement may exist. A fragment that is no step's reactant has seldom had such a start.", "Of 161 random states and tops on covered faces, a search twice as long from another seed found one lower by over 0.1 eV for 29 (18%), by 1.12 eV at most, and only a higher one for 25. It found one for 1 of the 2 that had none.", "In 14 random cases with no spin in the narrower cells, VASP's r²SCAN+rVV10 gave the saddles' heights over their two ends within 0.008 eV of this program's on average (1.0% of their mean size), and 0.04 eV at worst."], "search": "The learned potential PET-MAD relaxed 40 starts, and then 16 changes to the lowest. Another learned potential relaxed the lowest again, with more starts. DFT relaxed 3 of the proposed structures.", "reaction": "SiH4(g) + HCl(g) → SiCl* + 2.5 H2(g)", "its_energy_eV": {"clean": {"rev-vdW-DF2": -1.12, "r²SCAN+rVV10": -1.16, "optB88-vdW": -1.08, "RPBE": -0.64}}, "in_rev-vdW-DF2": {"bonded": "Si to 3 Si", "bonded_on_the_clean_face": "Si to 2 Si and 1 W", "bonds_to_the_slab_Å": {"Si1–Si(l)": [2.3, 2.45, 2.48]}, "own_bonds_Å": {"Si1–Cl2": 2.09}, "bader_charge_e": -0.08, "bader_charges_e": {"Si1": 0.65, "Cl2": -0.74}, "work_function_eV": {"the_layer_alone": 4.77, "with_it": 4.96}, "wavenumbers_cm-1": "59 78 160 263 328 500", "structure_Å": "Si1 0.00 0.00 2.55; Cl2 -0.77 -0.37 4.46; Si(l) -0.29 -2.00 1.10; Si(l) 2.24 0.14 2.03; Si(l) -0.91 2.02 1.50"}, "notes_on_the_results": {"doubts": ["SiCl* moves an atom of the slab or the layer by 1.36 Å, so it doesn't simply lie on the face as that was cut."]}, "run_times": ["a search for a fragment's layers with the learned potential PET-MAD (113 atoms): 3,032 s on 16 vCPUs (AMD EPYC).", "anneals by molecular dynamics, and relaxations with a learned potential, and not DFT (102 atoms): 103 s on one shared H100.", "relaxations with a learned potential, and not DFT, 2 runs (102 to 104 atoms): 2 to 6 s each on one shared H100.", "rev-vdW-DF2 relaxation of a slab in our DFT code, 8 runs (102 to 104 atoms): 54 to 123 s each on 16 vCPUs (AMD EPYC).", "rev-vdW-DF2 single point on a slab in our DFT code, with a search for lower electronic states, 4 runs (102 to 104 atoms): 28 to 286 s each on 16 vCPUs (AMD EPYC).", "a search for a fragment's poses with the learned potential PET-MAD (104 atoms): 251 s on 16 vCPUs (AMD EPYC).", "r²SCAN+rVV10 single point on a slab in our DFT code, with a search for lower electronic states, 2 runs (102 to 104 atoms): 139 to 154 s each on 16 vCPUs (AMD EPYC).", "optB88-vdW single point on a slab in our DFT code, with a search for lower electronic states, 2 runs (102 to 104 atoms): 45 to 63 s each on 16 vCPUs (AMD EPYC, Intel Xeon).", "RPBE single point on a slab in our DFT code, with a search for lower electronic states, 2 runs (102 to 104 atoms): 35 to 51 s each on 16 vCPUs (AMD EPYC).", "rev-vdW-DF2 force constants of an adsorbate by finite differences in our DFT code (104 atoms): 255 s on 16 vCPUs (Intel Xeon)."]}